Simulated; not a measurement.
{"formula": "Sn2GeSe3", "space_group": "Immm", "property": "band gap", "method": {"name": "HSE06, without phonons or spin–orbit coupling, but for the values that name the coupling", "program": "dft", "known_error": "In our tests HSE06 closed several narrow gaps, of up to 0.3 eV, and an optical one of 0.75 eV. A zero can also be false where the real crystal has a lower symmetry."}, "notes": ["The calculation keeps the crystal's symmetry, so it could miss a gap that needs orbitals or charges to order, or atoms to pair.", "The change that spin–orbit coupling makes to the gap is from HSE06 made self-consistent with it.", "A gap that the coupling opens usually lies between inverted bands.", "The remaining notes are on the crystal's structure and ground state.", "The ground state's two gaps alone don't show whether spin–orbit coupling has inverted the bands."], "caution": "The crystal's structure or ground state is in some doubt; see the notes after the results.", "structure": {"cell": {"a": 4.129, "b": 5.872, "c": 12.451}, "sites": [["Sn", "4i", 0, 0, 0.332], ["Ge", "2a", 0, 0, 0], ["Se", "2d", 0.5, 0, 0.5], ["Se", "4j", 0.5, 0, 0.1558]], "relaxed_in": "r²SCAN+rVV10", "starting_structure": "a calculated one from the Alexandria database"}, "values": {"band_gap_eV": 0.0, "band_gap_with_spin_orbit_eV": 0.08}, "ground_state": {"method": "r²SCAN+rVV10", "program": "dft", "energy_above_hull_meV_per_atom": 67, "band_gap_eV": 0.0, "band_gap_with_spin_orbit_eV": 0.06, "magnetic_order": "none"}, "notes_on_the_results": {"notes": ["The bands touch, cross or nearly do, so any gap is under 0.05 eV.", "The band edges aren't followed once the gap has closed, so how far the bands overlap or have crossed is unknown.", "The remaining notes are on the crystal's structure and ground state.", "The ground state's bands, in r²SCAN+rVV10, touch or overlap only slightly, and that functional can close a real gap."]}, "run_times": {"this_property": ["HSE06 single point with band energies (6 atoms, 135 k-points, bands at 12 k-points): 30 s on 16 vCPUs (AMD EPYC).", "HSE06+SOC single point with band energies, 4 runs (6 atoms, 135 k-points): from 3.5 min (bands at 15 k-points) to 4.5 min (bands at 4 k-points) on 16 vCPUs (AMD EPYC), summing to 15 min.", "Together these used 4.2 vCPU-hours."]}}